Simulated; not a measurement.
{"formula": "HgRh2Se4", "space_group": "Fd-3m", "property": "point defect", "of": {"defect": "Tb on Hg's site"}, "method": {"name": "DD-RSH-CAM supercell at one k-point, with the atoms held where r²SCAN left them after a search in PBEsol, and corrected for its size, with the 4f electrons of Tb held in the core, as many as Tb³⁺ has", "program": "VASP 6.6.1, with our DFT code for the band gap and the permittivities, and pydefect 0.10.1 for the correction", "known_error": "This sort of defect wasn't checked systematically, but donors' levels deeper than 0.1 eV were 0.4 eV from measured ones on average, and anion vacancies' 0.2 eV; any level at which the 4f shell of Tb gains or loses an electron is missing, and so is any charge that needs one."}, "notes": ["Only the nearest neighbours are listed, so longer bonds may be left out.", "A shallow level's depth isn't the hybrid's own, since the model takes its mass and permittivity from the study in r²SCAN."], "caution": "Some of these results are doubtful; see the notes after them.", "values": {"host_band_gap_eV": 0.93, "stable_charges": [1, 0], "further_charges_may_be_stable": true, "transition_levels": [{"charges": "+1/0", "above_valence_band_eV": 0.92, "below_conduction_band_eV": 0.01, "kind": "shallow donor"}]}, "structure": {"origin_choice": 2, "cell": {"a": 10.717}, "sites": [["Hg", "8a", 0.125, 0.125, 0.125], ["Rh", "16d", 0.5, 0.5, 0.5], ["Se", "32e", 0.268, 0.268, 0.268]], "relaxed_in": "r²SCAN", "starting_structure": "a calculated one, made by putting other elements into a structure from the Materials Project or the Crystallography Open Database and relaxing it with the learned potential PET-OMat"}, "ground_state": {"method": "r²SCAN", "program": "our DFT code", "energy_above_hull_meV_per_atom": 2, "magnetic_order": "none"}, "notes_on_the_results": {"notes": ["Those differ slightly, which adds to the error of any difference between the runs, and can by itself fail a check.", "Charges from +1 to −1 were calculated, in a supercell of 56 atoms whose images lie 10.7 Å apart. There, at one mean-value k-point, away from Γ, VASP relaxed ten defect structures with PBEsol, and then, with r²SCAN, the best at each charge that the defect held. A relaxation stops, often at its first step in the second functional, once it is predicted to gain under 4 meV more in the first or 8 meV in the second, and that gain is counted. One that runs out of steps may have up to 50 meV left. The size correction (after Kumagai and Oba) uses a static permittivity of 19.0, from our DFT code's perturbation theory with r²SCAN. That functional gives this crystal a direct gap of only 0.50 eV, so the permittivity is a rough one, from a coarse k-mesh that avoids the points of high symmetry.", "VASP then ran DD-RSH-CAM on two of the defect's structures and on the perfect cell, with the atoms held. Those are the states that were stable in r²SCAN or might become so, and the hybrid hasn't tested any other charge. The valence-band top is the perfect cell's highest level, moved by r²SCAN's step from its k-point to the true top, and the gap of 0.9 eV is DD-RSH-CAM's by our DFT code. These values leave out spin–orbit coupling, which narrows the ground state's gap by 0.09 eV. DD-RSH-CAM's share of exact exchange falls from 100% at short range to 6% at long range, which is the inverse of the crystal's electronic permittivity, and is half way between at 0.4 Å. Where a band edge is made of d levels whose shell isn't full, DD-RSH-CAM's gap can be far too wide: by 1 to 3 eV in the monoxides from MnO to NiO (Liu et al., 2020, J. Phys.: Condens. Matter 32, 015502). In our tests it is 0.7 eV too wide in TiO₂, whose shell is empty, and in LiCoO₂, whose cobalt has no moment, it is 6.5 eV where HSE06 gives 4.2.", "As the Fermi level rises through the gap, the defect's charge goes from +1 to 0. (+1/0) is shallow: no deeper state of its electron was found, and a hydrogen-like model with a calculated band mass of 0.3 free-electron masses binds it by roughly 0.011 eV. No negative state was found to be stable in the gap.", "Counting from the valence-band top, the study from r²SCAN's energies, in HSE06's gap of 1.0 eV, has (+1/0) shallow, about 0.011 eV from the conduction-band bottom by a hydrogen-like model.", "At a charge of +1, it has 4 Se at 2.70 Å, where Hg had 4 Se at 2.65 Å.", "In DD-RSH-CAM some of the charge is in a band at a charge of 0, so that state is left out.", "The 4f electrons of Tb are held in the core, so any band edge, level or trapping that they would bring is left out. This method can miss carriers that trap themselves on low-spin Co in its oxides, so it may miss one on Rh here, and a shallow level may in truth be deep. At a charge of −1 the extra electrons spread widely from each of the search's usual starting structures that settled in PBEsol, whose conduction band lies too low. So four distorted starting structures were relaxed again at a k-point where that band lies 0.13 eV higher. None gave a settled structure with those electrons localised in the gap. A DX centre isn't ruled out.", "These further numbers aren't settled. A state at a charge of 0 isn't counted, since some of the charge is in a band. If it is counted, then by DD-RSH-CAM's own states, at +1 and 0, (+1/0) lies 0.02 eV inside the conduction band. The energy of so spread an electron depends on the cell. At its one k-point, the perfect crystal's lowest empty level lies 0.33 eV above the conduction-band bottom, and the electron gains up to 0.10 eV by exchange with itself.", "The remaining notes are on the crystal's structure and ground state.", "In r²SCAN, a gap as narrow as this crystal's is often half the real one, or less."]}, "run_times": {"this_property": ["Our DFT code, r²SCAN DFPT permittivity and Born charges with their ground state (14 atoms, 5×5×5 k-mesh, 7×7×7 k-mesh for the density and further k-points of its own for the field's response): 64 s on 16 vCPUs (Intel Xeon).", "Our DFT code, RPA@r²SCAN dielectric matrix at one q-point with its ground state (14 atoms, 1 k-point, 1,284 empty bands, 150 eV screening cutoff): 27 s on 16 vCPUs (Intel Xeon).", "Our DFT code, DD-RSH-CAM single point, 2 runs (14 atoms, 4×4×4 k-mesh): 59 to 71 s each on 16 vCPUs.", "Our DFT code, DD-RSH-CAM's screened stand-in single point with band energies (14 atoms, 4×4×4 k-mesh, bands at 2 k-points): 65 s on 16 vCPUs (AMD EPYC).", "Our DFT code, r²SCAN single point (14 atoms, 3×3×3 k-mesh): 9 s on 4 vCPUs (Intel Xeon).", "Our DFT code, HSE06 single point with band energies (14 atoms, 4×4×4 k-mesh, bands at 2 k-points): 2.0 min on 16 vCPUs (Intel Xeon).", "Our DFT code, HSE06 single point (14 atoms, 4×4×4 k-mesh): 22 s on 16 vCPUs (AMD EPYC).", "Our DFT code, r²SCAN single point with band energies (14 atoms, 4×4×4 k-mesh, bands at 4 k-points): 17 s on 4 vCPUs (Intel Xeon).", "Our DFT code, r²SCAN DFPT permittivity and Born charges with their ground state (14 atoms, 3×3×3 k-mesh): 8.6 min on 4 vCPUs (Intel Xeon).", "Our DFT code, r²SCAN DFPT Γ-point phonons with their ground state (14 atoms, 3×3×3 k-mesh): 14 min on 16 vCPUs (Intel Xeon).", "pydefect, finite-size charge corrections, 10 runs: 2 to 3 s each on 4 vCPUs, summing to 23 s.", "Its runs, timed or not, include those on the perfect crystal, and the semilocal search for the defect's structures."]}}